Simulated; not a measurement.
{"formula": "LiInF4", "space_group": "Pbcn", "property": "infrared spectrum", "method": {"name": "r²SCAN, from the harmonic vibrations at Γ and the Born charges", "program": "dft", "known_error": "In our tests of r²SCAN on 200 measured infrared and Raman lines of 41 crystals, half of the frequencies were within 1.6% and nine in ten within 7%, soft ones worst, but no intensity was compared with a measurement."}, "notes": ["By symmetry, the optical modes are 8Ag + 10B1g + 8B2g + 10B3g, seen in Raman spectra alone; 9B1u + 7B2u + 9B3u, seen in infrared spectra alone; and 8Au, seen in neither.", "Only a few kinds of bond are examined in naming a mode's motion, so it may also stretch others.", "The lines are at their harmonic, transverse frequencies. Stability away from Γ wasn't calculated. Intensities are areas, averaged over directions and for a mole of the formula as it's written. A relative one has the largest as 100, and is null where symmetry forbids the line. Brackets give the direction of the field that is absorbed. Only the main shares of the kinetic energy are given.", "The remaining notes are on the crystal's structure and ground state.", "The gap of a halide in r²SCAN is typically 25 to 35% too narrow, by our tests."], "caution": "Some of these results are doubtful; see the notes after them.", "structure": {"cell": {"a": 4.759, "b": 11.683, "c": 4.977}, "sites": [["Li", "4c", 0, 0.0551, 0.25], ["In", "4c", 0, 0.3322, 0.25], ["F", "8d", 0.2273, 0.1916, 0.0833], ["F", "8d", 0.2362, 0.0561, 0.5676]], "relaxed_in": "r²SCAN", "starting_structure": "a measured one from the Crystallography Open Database"}, "values": {"infrared_active_lines": 25, "strongest_line_cm-1": 476, "its_intensity_km_per_mol": 228, "total_intensity_km_per_mol": 1589, "highest_polar_longitudinal_frequency_cm-1": 593, "lines": [{"frequency_cm-1": 61, "symmetry": "B1g", "relative_intensity": null, "raman_active": true, "kinetic_energy": "In 74%, F 25%"}, {"frequency_cm-1": 81, "symmetry": "B3g", "relative_intensity": null, "raman_active": true, "kinetic_energy": "In 66%, F 34%"}, {"frequency_cm-1": 83, "symmetry": "B1u (∥ c)", "relative_intensity": 4, "raman_active": false, "kinetic_energy": "F 79%, In 16%"}, {"frequency_cm-1": 92, "symmetry": "B2g", "relative_intensity": null, "raman_active": true, "kinetic_energy": "In 69%, F 31%"}, {"frequency_cm-1": 94, "symmetry": "B3u (∥ a)", "relative_intensity": 8, "raman_active": false, "kinetic_energy": "F 77%"}, {"frequency_cm-1": 108, "symmetry": "Ag", "relative_intensity": null, "raman_active": true, "kinetic_energy": "F 54%, In 45%"}, {"frequency_cm-1": 122, "symmetry": "Au", "relative_intensity": null, "raman_active": false, "kinetic_energy": "F 85%"}, {"frequency_cm-1": 129, "symmetry": "B3u (∥ a)", "relative_intensity": 20, "raman_active": false, "kinetic_energy": "F 56%, In 40%"}, {"frequency_cm-1": 136, "symmetry": "B1u (∥ c)", "relative_intensity": 1, "raman_active": false, "kinetic_energy": "In 52%, F 47%"}, {"frequency_cm-1": 145, "symmetry": "Ag", "relative_intensity": null, "raman_active": true, "kinetic_energy": "F 72%, In 25%"}, {"frequency_cm-1": 145, "symmetry": "B1g", "relative_intensity": null, "raman_active": true, "kinetic_energy": "F 74%, In 26%"}, {"frequency_cm-1": 147, "symmetry": "B2u (∥ b)", "relative_intensity": 31, "raman_active": false, "kinetic_energy": "F 87%"}, {"frequency_cm-1": 150, "symmetry": "B3g", "relative_intensity": null, "raman_active": true, "kinetic_energy": "F 74%, In 24%"}, {"frequency_cm-1": 151, "symmetry": "B1u (∥ c)", "relative_intensity": 16, "raman_active": false, "kinetic_energy": "F 69%, In 23%"}, {"frequency_cm-1": 156, "symmetry": "Au", "relative_intensity": null, "raman_active": false, "kinetic_energy": "In 67%, F 33%"}, {"frequency_cm-1": 158, "symmetry": "B3u (∥ a)", "relative_intensity": 22, "raman_active": false, "kinetic_energy": "F 73%, In 26%"}, {"frequency_cm-1": 159, "symmetry": "B1g", "relative_intensity": null, "raman_active": true, "kinetic_energy": "F 53%, In 45%"}, {"frequency_cm-1": 162, "symmetry": "B3g", "relative_intensity": null, "raman_active": true, "kinetic_energy": "In 70%, F 28%"}, {"frequency_cm-1": 186, "symmetry": "B3g", "relative_intensity": null, "raman_active": true, "kinetic_energy": "F 94%"}, {"frequency_cm-1": 190, "symmetry": "Au", "relative_intensity": null, "raman_active": false, "kinetic_energy": "F 93%"}, {"frequency_cm-1": 196, "symmetry": "B2g", "relative_intensity": null, "raman_active": true, "kinetic_energy": "F 97%"}, {"frequency_cm-1": 200, "symmetry": "B1g", "relative_intensity": null, "raman_active": true, "kinetic_energy": "F 79%"}, {"frequency_cm-1": 207, "symmetry": "B1u (∥ c)", "relative_intensity": 17, "raman_active": false, "kinetic_energy": "F 81%"}, {"frequency_cm-1": 216, "symmetry": "B3g", "relative_intensity": null, "raman_active": true, "kinetic_energy": "F 74%, Li 20%"}, {"frequency_cm-1": 222, "symmetry": "B3u (∥ a)", "relative_intensity": 3, "raman_active": false, "kinetic_energy": "F 69%, In 27%"}, {"frequency_cm-1": 223, "symmetry": "Ag", "relative_intensity": null, "raman_active": true, "kinetic_energy": "F 99%"}, {"frequency_cm-1": 238, "symmetry": "B2g", "relative_intensity": null, "raman_active": true, "kinetic_energy": "F 98%"}, {"frequency_cm-1": 240, "symmetry": "B1g", "relative_intensity": null, "raman_active": true, "kinetic_energy": "F 86%"}, {"frequency_cm-1": 244, "symmetry": "B2u (∥ b)", "relative_intensity": 11, "raman_active": false, "kinetic_energy": "F 93%"}, {"frequency_cm-1": 249, "symmetry": "Ag", "relative_intensity": null, "raman_active": true, "kinetic_energy": "F 90%"}, {"frequency_cm-1": 262, "symmetry": "Au", "relative_intensity": null, "raman_active": false, "kinetic_energy": "F 91%"}, {"frequency_cm-1": 271, "symmetry": "B2g", "relative_intensity": null, "raman_active": true, "kinetic_energy": "F 99%"}, {"frequency_cm-1": 274, "symmetry": "B1u (∥ c)", "relative_intensity": 9, "raman_active": false, "kinetic_energy": "F 90%"}, {"frequency_cm-1": 276, "symmetry": "B2u (∥ b)", "relative_intensity": 19, "raman_active": false, "kinetic_energy": "F 95%"}, {"frequency_cm-1": 276, "symmetry": "B1g", "relative_intensity": null, "raman_active": true, "kinetic_energy": "F 81%, In 17%"}, {"frequency_cm-1": 280, "symmetry": "B3u (∥ a)", "relative_intensity": 6, "raman_active": false, "kinetic_energy": "F 85%"}, {"frequency_cm-1": 292, "symmetry": "B3g", "relative_intensity": null, "raman_active": true, "kinetic_energy": "F 93%"}, {"frequency_cm-1": 295, "symmetry": "B2u (∥ b)", "relative_intensity": 49, "raman_active": false, "kinetic_energy": "F 70%, Li 29%", "motion": "stretches Li–F"}, {"frequency_cm-1": 299, "symmetry": "Ag", "relative_intensity": null, "raman_active": true, "kinetic_energy": "F 91%"}, {"frequency_cm-1": 308, "symmetry": "Au", "relative_intensity": null, "raman_active": false, "kinetic_energy": "F 87%"}, {"frequency_cm-1": 334, "symmetry": "B2g", "relative_intensity": null, "raman_active": true, "kinetic_energy": "F 83%"}, {"frequency_cm-1": 337, "symmetry": "B1g", "relative_intensity": null, "raman_active": true, "kinetic_energy": "Li 74%, F 22%", "motion": "stretches Li–F"}, {"frequency_cm-1": 339, "symmetry": "B3g", "relative_intensity": null, "raman_active": true, "kinetic_energy": "Li 76%, F 23%", "motion": "stretches Li–F"}, {"frequency_cm-1": 357, "symmetry": "B3u (∥ a)", "relative_intensity": 23, "raman_active": false, "kinetic_energy": "Li 80%, F 18%", "motion": "stretches Li–F"}, {"frequency_cm-1": 360, "symmetry": "B1u (∥ c)", "relative_intensity": 66, "raman_active": false, "kinetic_energy": "Li 81%, F 17%", "motion": "stretches Li–F"}, {"frequency_cm-1": 372, "symmetry": "Ag", "relative_intensity": null, "raman_active": true, "kinetic_energy": "Li 62%, F 32%", "motion": "stretches Li–F"}, {"frequency_cm-1": 374, "symmetry": "B2g", "relative_intensity": null, "raman_active": true, "kinetic_energy": "Li 87%", "motion": "stretches Li–F"}, {"frequency_cm-1": 379, "symmetry": "Au", "relative_intensity": null, "raman_active": false, "kinetic_energy": "F 83%, Li 17%", "motion": "stretches In–F"}, {"frequency_cm-1": 397, "symmetry": "B1u (∥ c)", "relative_intensity": 47, "raman_active": false, "kinetic_energy": "F 80%", "motion": "stretches In–F"}, {"frequency_cm-1": 406, "symmetry": "B3g", "relative_intensity": null, "raman_active": true, "kinetic_energy": "F 92%", "motion": "stretches In–F"}, {"frequency_cm-1": 406, "symmetry": "B3u (∥ a)", "relative_intensity": 45, "raman_active": false, "kinetic_energy": "Li 79%, F 18%", "motion": "stretches Li–F"}, {"frequency_cm-1": 407, "symmetry": "B1g", "relative_intensity": null, "raman_active": true, "kinetic_energy": "F 88%", "motion": "stretches In–F"}, {"frequency_cm-1": 407, "symmetry": "B3u (∥ a)", "relative_intensity": 9, "raman_active": false, "kinetic_energy": "F 84%", "motion": "stretches In–F"}, {"frequency_cm-1": 412, "symmetry": "B2u (∥ b)", "relative_intensity": 26, "raman_active": false, "kinetic_energy": "Li 64%, F 29%", "motion": "stretches Li–F"}, {"frequency_cm-1": 414, "symmetry": "B1u (∥ c)", "relative_intensity": 11, "raman_active": false, "kinetic_energy": "Li 82%, F 16%", "motion": "stretches Li–F"}, {"frequency_cm-1": 415, "symmetry": "Ag", "relative_intensity": null, "raman_active": true, "kinetic_energy": "F 71%, Li 29%", "motion": "stretches In–F"}, {"frequency_cm-1": 441, "symmetry": "Au", "relative_intensity": null, "raman_active": false, "kinetic_energy": "F 63%, Li 35%", "motion": "stretches In–F and Li–F"}, {"frequency_cm-1": 468, "symmetry": "B2u (∥ b)", "relative_intensity": 93, "raman_active": false, "kinetic_energy": "F 88%", "motion": "stretches In–F"}, {"frequency_cm-1": 468, "symmetry": "B1g", "relative_intensity": null, "raman_active": true, "kinetic_energy": "Li 94%", "motion": "stretches Li–F"}, {"frequency_cm-1": 470, "symmetry": "B3g", "relative_intensity": null, "raman_active": true, "kinetic_energy": "Li 94%", "motion": "stretches Li–F"}, {"frequency_cm-1": 476, "symmetry": "B3u (∥ a)", "relative_intensity": 100, "raman_active": false, "kinetic_energy": "F 83%", "motion": "stretches In–F"}, {"frequency_cm-1": 479, "symmetry": "B1u (∥ c)", "relative_intensity": 59, "raman_active": false, "kinetic_energy": "F 84%, In 15%", "motion": "stretches In–F"}, {"frequency_cm-1": 505, "symmetry": "B1g", "relative_intensity": null, "raman_active": true, "kinetic_energy": "F 87%", "motion": "stretches In–F"}, {"frequency_cm-1": 513, "symmetry": "B3g", "relative_intensity": null, "raman_active": true, "kinetic_energy": "F 84%", "motion": "stretches In–F"}, {"frequency_cm-1": 538, "symmetry": "Ag", "relative_intensity": null, "raman_active": true, "kinetic_energy": "F 90%", "motion": "stretches In–F"}, {"frequency_cm-1": 542, "symmetry": "B2u (∥ b)", "relative_intensity": 0, "raman_active": false, "kinetic_energy": "F 99%", "motion": "stretches In–F"}, {"frequency_cm-1": 544, "symmetry": "B2g", "relative_intensity": null, "raman_active": true, "kinetic_energy": "F 97%", "motion": "stretches In–F"}, {"frequency_cm-1": 549, "symmetry": "B2g", "relative_intensity": null, "raman_active": true, "kinetic_energy": "F 81%", "motion": "stretches In–F"}, {"frequency_cm-1": 572, "symmetry": "Au", "relative_intensity": null, "raman_active": false, "kinetic_energy": "F 63%, Li 29%", "motion": "stretches Li–F and In–F"}]}, "ground_state": {"method": "r²SCAN", "program": "dft", "energy_above_hull_meV_per_atom": 0, "magnetic_order": "none"}, "notes_on_the_results": {"notes": ["The second strongest line, at 468 cm⁻¹, is 93% as strong as the strongest, so a small error could make them change places.", "The Born charges, as means over directions and each element's atoms, are 1.12 for Li, 3.20 for In and −1.08 for F. A line's dipole needn't follow from the mean Born charges, since their principal values run from −1.70 to −0.75 for F."]}, "run_times": {"this_property": ["r²SCAN DFPT Γ-point phonons, permittivity and Born charges with their ground state (24 atoms, 32 k-points, further k-points of its own for the field's response): 40 s on 16 vCPUs (AMD EPYC)."]}}